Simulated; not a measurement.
{"material": "amorphous Y₀.₈Ba₀.₂O₁.₄ on 4H-SiC", "family": "amorphous insulators on GaN and silicon carbide", "design": {"channel": "4H-SiC", "host": "Y", "guest": "Ba", "share": 0.2, "nitrogen": 0}, "what": "one periodic stack of amorphous Y₀.₈Ba₀.₂O₁.₄ and 4H-SiC(0001), with two interfaces", "formula": "Ba7Y28C120H24O61Si120", "method": "Quenched from the melt with the learned potential PET-MAD, and partly relaxed in r²SCAN with the channel's inner planes held. The barriers use this stack's line-up, HSE06 edges for the channel, and dielectric-dependent PBE0 edges for the vibrating glass. The channel is two mirrored halves, whose backs are capped with hydrogen and face each other across a gap.", "check_against_measurements": {"summary": "Barriers for holes were compared with 18 photoemission values from three groups, mostly of simple oxides on GaN. A change of insulator within one group's values was 0.63 eV off, against 1.03 eV for predicting no change, but among the metal oxides alone it was hardly better than predicting no change. Barriers for electrons failed the same check (1.6 eV off, no better than no change), and oxynitrides, the interface's own dipole and the other properties are unchecked.", "properties": {"barrier for holes": {"bar": "missed, with an error in a change of 0.63 eV, where 0.5 was allowed and predicting no change gives 1.03", "least_change_taken_as_resolved": "0.65 eV"}}, "failed": {"barrier for electrons": "an error in a change of 1.63 eV, against a bar of 0.50 and 1.60 for predicting no change"}}, "known_limit": "Against 12 measured cases on GaN and SiC, ten of this method's conduction edges were within about 0.8 eV, as often high as low. MgO's was about 3 eV too low, and that of an oxide of Al and Ti 1.5 eV too high. So a change in the barrier for electrons between insulators was no better than predicting none.", "caveats": ["By our own rule, a cell is partly crystallised if its cations' strongest Bragg peak is over half a perfect crystal's. Glassy ones have 0.15 to 0.4 of it, and some lie between.", "The hybrid's gaps of these glasses can miss those of real films by about 2 eV either way. Silica's is 9.9 eV against a measured 8.9 (Afanas'ev and Stesmans, 2000), and MgO's barriers on GaN are 2.3 eV for holes and 0.1 for electrons, against a measured 1.2 and 2.8 (Supardan and colleagues, 2019)."], "quench_ps": 13.8, "partly_crystallised": false, "strongest_bragg_peak_of_the_cations": 0.37, "barriers_ev": {"electrons": -0.73, "holes": 2.892}, "r2scan_gap_at_one_k_point_ev": 1.04, "largest_force_left_ev_angstrom": 0.165, "structure_from_learned_potential": {"lattice_angstrom": [[9.228, 5.328, 0.0], [-9.228, 5.328, 0.0], [0.0, 0.0, 47.152]], "sites_fractional": [["Si", 0.9989, 0.5003, 0.5809], ["Si", 0.1648, 0.8328, 0.5808], ["Si", 0.0014, 0.9976, 0.581], ["Si", 0.1695, 0.3369, 0.5829], ["Si", 0.3313, 0.6703, 0.5825], ["Si", 0.3319, 0.1688, 0.5723], ["Si", 0.503, 0.5104, 0.5831], ["Si", 0.6626, 0.84, 0.5818], ["Si", 0.5032, 0.0113, 0.5814], ["Si", 0.6682, 0.3379, 0.5814], ["Si", 0.8359, 0.6739, 0.5831], ["Si", 0.8361, 0.1696, 0.5826], ["C", 0.1662, 0.6674, 0.5677], ["C", 0.3329, 0.0021, 0.5672], ["C", 0.1653, 0.1692, 0.5673], ["C", 0.3345, 0.5043, 0.5691], ["C", 0.4965, 0.8388, 0.5682], ["C", 0.4996, 0.3385, 0.5685], ["C", 0.668, 0.6729, 0.5687], ["C", 0.8346, 0.0023, 0.5687], ["C", 0.6708, 0.1725, 0.5679], ["C", 0.8329, 0.5049, 0.5683], ["C", 0.0006, 0.8339, 0.5671], ["C", 0.0024, 0.3343, 0.5681], ["Si", 0.1664, 0.6662, 0.5279], ["Si", 0.3332, 0.9991, 0.5268], ["Si", 0.1653, 0.1671, 0.5269], ["Si", 0.3335, 0.5014, 0.5286], ["Si", 0.4993, 0.834, 0.5282], ["Si", 0.5009, 0.3354, 0.5273], ["Si", 0.667, 0.6681, 0.5285], ["Si", 0.8331, 0.0, 0.5284], ["Si", 0.6683, 0.1677, 0.5281], ["Si", 0.8336, 0.5012, 0.5283], ["Si", 0.999, 0.8324, 0.5277], ["Si", 0.0003, 0.3334, 0.5283], ["C", 0.1667, 0.5, 0.5146], ["C", 0.3333, 0.8333, 0.5146], ["C", 0.1667, 1.0, 0.5146], ["C", 0.3333, 0.3333, 0.5146], ["C", 0.5, 0.6667, 0.5146], ["C", 0.5, 0.1667, 0.5146], ["C", 0.6667, 0.5, 0.5146], ["C", 0.8333, 0.8333, 0.5146], ["C", 0.6667, 1.0, 0.5146], ["C", 0.8333, 0.3333, 0.5146], ["C", 0.0, 0.6667, 0.5146], ["C", 0.0, 0.1667, 0.5146], ["Si", 0.1667, 0.5, 0.4744], ["Si", 0.3333, 0.8333, 0.4744], ["Si", 0.1667, 1.0, 0.4744], ["Si", 0.3333, 0.3333, 0.4744], ["Si", 0.5, 0.6667, 0.4744], ["Si", 0.5, 0.1667, 0.4744], ["Si", 0.6667, 0.5, 0.4744], ["Si", 0.8333, 0.8333, 0.4744], ["Si", 0.6667, 1.0, 0.4744], ["Si", 0.8333, 0.3333, 0.4744], ["Si", 0.0, 0.6667, 0.4744], ["Si", 0.0, 0.1667, 0.4744], ["C", 0.1667, 0.6667, 0.461], ["C", 0.3333, 0.0, 0.461], ["C", 0.1667, 0.1667, 0.461], ["C", 0.3333, 0.5, 0.461], ["C", 0.5, 0.8333, 0.461], ["C", 0.5, 0.3333, 0.461], ["C", 0.6667, 0.6667, 0.461], ["C", 0.8333, 0.0, 0.461], ["C", 0.6667, 0.1667, 0.461], ["C", 0.8333, 0.5, 0.461], ["C", 0.0, 0.8333, 0.461], ["C", 0.0, 0.3333, 0.461], ["Si", 0.1667, 0.6667, 0.421], ["Si", 0.3333, 0.0, 0.421], ["Si", 0.1667, 0.1667, 0.421], ["Si", 0.3333, 0.5, 0.421], ["Si", 0.5, 0.8333, 0.421], ["Si", 0.5, 0.3333, 0.421], ["Si", 0.6667, 0.6667, 0.421], ["Si", 0.8333, 0.0, 0.421], ["Si", 0.6667, 0.1667, 0.421], ["Si", 0.8333, 0.5, 0.421], ["Si", 0.0, 0.8333, 0.421], ["Si", 0.0, 0.3333, 0.421], ["C", 1.0, 0.5, 0.4078], ["C", 0.1667, 0.8333, 0.4078], ["C", 0.0, 0.0, 0.4078], ["C", 0.1667, 0.3333, 0.4078], ["C", 0.3333, 0.6667, 0.4078], ["C", 0.3333, 0.1667, 0.4078], ["C", 0.5, 0.5, 0.4078], ["C", 0.6667, 0.8333, 0.4078], ["C", 0.5, 1.0, 0.4078], ["C", 0.6667, 0.3333, 0.4078], ["C", 0.8333, 0.6667, 0.4078], ["C", 0.8333, 0.1667, 0.4078], ["Si", 1.0, 0.5, 0.3676], ["Si", 0.1667, 0.8333, 0.3676], ["Si", 0.0, 0.0, 0.3676], ["Si", 0.1667, 0.3333, 0.3676], ["Si", 0.3333, 0.6667, 0.3676], ["Si", 0.3333, 0.1667, 0.3676], ["Si", 0.5, 0.5, 0.3676], ["Si", 0.6667, 0.8333, 0.3676], ["Si", 0.5, 1.0, 0.3676], ["Si", 0.6667, 0.3333, 0.3676], ["Si", 0.8333, 0.6667, 0.3676], ["Si", 0.8333, 0.1667, 0.3676], ["C", 0.1667, 0.6667, 0.3542], ["C", 0.3333, 0.0, 0.3542], ["C", 0.1667, 0.1667, 0.3542], ["C", 0.3333, 0.5, 0.3542], ["C", 0.5, 0.8333, 0.3542], ["C", 0.5, 0.3333, 0.3542], ["C", 0.6667, 0.6667, 0.3542], ["C", 0.8333, 0.0, 0.3542], ["C", 0.6667, 0.1667, 0.3542], ["C", 0.8333, 0.5, 0.3542], ["C", 0.0, 0.8333, 0.3542], ["C", 0.0, 0.3333, 0.3542], ["H", 0.1667, 0.6667, 0.3315], ["H", 0.3333, 0.0, 0.3315], ["H", 0.1667, 0.1667, 0.3315], ["H", 0.3333, 0.5, 0.3315], ["H", 0.5, 0.8333, 0.3315], ["H", 0.5, 0.3333, 0.3315], ["H", 0.6667, 0.6667, 0.3315], ["H", 0.8333, 0.0, 0.3315], ["H", 0.6667, 0.1667, 0.3315], ["H", 0.8333, 0.5, 0.3315], ["H", 0.0, 0.8333, 0.3315], ["H", 0.0, 0.3333, 0.3315], ["Si", 0.0077, 0.5059, 0.9997], ["Si", 0.1661, 0.8399, 0.9996], ["Si", 0.9979, 0.0027, 0.9983], ["Si", 0.1665, 0.3353, 0.999], ["Si", 0.3368, 0.6713, 0.9991], ["Si", 0.3306, 0.171, 0.9999], ["Si", 0.5049, 0.5035, 0.9995], ["Si", 0.67, 0.8339, 0.9995], ["Si", 0.4999, 0.0035, 0.0002], ["Si", 0.6617, 0.3313, 0.9996], ["Si", 0.8334, 0.6602, 0.9984], ["Si", 0.8303, 0.1731, 0.0008], ["C", 0.1708, 0.673, 0.013], ["C", 0.3333, 0.0041, 0.0133], ["C", 0.1635, 0.1682, 0.013], ["C", 0.3345, 0.5024, 0.0122], ["C", 0.5023, 0.8359, 0.0128], ["C", 0.4994, 0.3356, 0.0135], ["C", 0.6706, 0.6679, 0.0131], ["C", 0.8332, 0.0043, 0.0128], ["C", 0.6638, 0.1682, 0.0141], ["C", 0.8344, 0.4966, 0.0127], ["C", 0.9965, 0.834, 0.0122], ["C", 0.0023, 0.337, 0.0132], ["Si", 0.1675, 0.6679, 0.0531], ["Si", 0.3333, 0.0007, 0.0532], ["Si", 0.1658, 0.1668, 0.053], ["Si", 0.3334, 0.5003, 0.0528], ["Si", 0.5003, 0.8336, 0.053], ["Si", 0.5, 0.3338, 0.0533], ["Si", 0.6677, 0.6669, 0.053], ["Si", 0.8334, 0.0006, 0.053], ["Si", 0.666, 0.167, 0.0536], ["Si", 0.8334, 0.4993, 0.0529], ["Si", 0.9989, 0.8334, 0.0527], ["Si", 0.0007, 0.3341, 0.0532], ["C", 0.1667, 0.5, 0.0666], ["C", 0.3333, 0.8333, 0.0666], ["C", 0.1667, 1.0, 0.0666], ["C", 0.3333, 0.3333, 0.0666], ["C", 0.5, 0.6667, 0.0666], ["C", 0.5, 0.1667, 0.0666], ["C", 0.6667, 0.5, 0.0666], ["C", 0.8333, 0.8333, 0.0666], ["C", 0.6667, 1.0, 0.0666], ["C", 0.8333, 0.3333, 0.0666], ["C", 0.0, 0.6667, 0.0666], ["C", 0.0, 0.1667, 0.0666], ["Si", 0.1667, 0.5, 0.1068], ["Si", 0.3333, 0.8333, 0.1068], ["Si", 0.1667, 1.0, 0.1068], ["Si", 0.3333, 0.3333, 0.1068], ["Si", 0.5, 0.6667, 0.1068], ["Si", 0.5, 0.1667, 0.1068], ["Si", 0.6667, 0.5, 0.1068], ["Si", 0.8333, 0.8333, 0.1068], ["Si", 0.6667, 1.0, 0.1068], ["Si", 0.8333, 0.3333, 0.1068], ["Si", 0.0, 0.6667, 0.1068], ["Si", 0.0, 0.1667, 0.1068], ["C", 0.1667, 0.6667, 0.1202], ["C", 0.3333, 0.0, 0.1202], ["C", 0.1667, 0.1667, 0.1202], ["C", 0.3333, 0.5, 0.1202], ["C", 0.5, 0.8333, 0.1202], ["C", 0.5, 0.3333, 0.1202], ["C", 0.6667, 0.6667, 0.1202], ["C", 0.8333, 0.0, 0.1202], ["C", 0.6667, 0.1667, 0.1202], ["C", 0.8333, 0.5, 0.1202], ["C", 0.0, 0.8333, 0.1202], ["C", 0.0, 0.3333, 0.1202], ["Si", 0.1667, 0.6667, 0.1602], ["Si", 0.3333, 0.0, 0.1602], ["Si", 0.1667, 0.1667, 0.1602], ["Si", 0.3333, 0.5, 0.1602], ["Si", 0.5, 0.8333, 0.1602], ["Si", 0.5, 0.3333, 0.1602], ["Si", 0.6667, 0.6667, 0.1602], ["Si", 0.8333, 0.0, 0.1602], ["Si", 0.6667, 0.1667, 0.1602], ["Si", 0.8333, 0.5, 0.1602], ["Si", 0.0, 0.8333, 0.1602], ["Si", 0.0, 0.3333, 0.1602], ["C", 1.0, 0.5, 0.1734], ["C", 0.1667, 0.8333, 0.1734], ["C", 0.0, 0.0, 0.1734], ["C", 0.1667, 0.3333, 0.1734], ["C", 0.3333, 0.6667, 0.1734], ["C", 0.3333, 0.1667, 0.1734], ["C", 0.5, 0.5, 0.1734], ["C", 0.6667, 0.8333, 0.1734], ["C", 0.5, 1.0, 0.1734], ["C", 0.6667, 0.3333, 0.1734], ["C", 0.8333, 0.6667, 0.1734], ["C", 0.8333, 0.1667, 0.1734], ["Si", 1.0, 0.5, 0.2136], ["Si", 0.1667, 0.8333, 0.2136], ["Si", 0.0, 0.0, 0.2136], ["Si", 0.1667, 0.3333, 0.2136], ["Si", 0.3333, 0.6667, 0.2136], ["Si", 0.3333, 0.1667, 0.2136], ["Si", 0.5, 0.5, 0.2136], ["Si", 0.6667, 0.8333, 0.2136], ["Si", 0.5, 1.0, 0.2136], ["Si", 0.6667, 0.3333, 0.2136], ["Si", 0.8333, 0.6667, 0.2136], ["Si", 0.8333, 0.1667, 0.2136], ["C", 0.1667, 0.6667, 0.227], ["C", 0.3333, 0.0, 0.227], ["C", 0.1667, 0.1667, 0.227], ["C", 0.3333, 0.5, 0.227], ["C", 0.5, 0.8333, 0.227], ["C", 0.5, 0.3333, 0.227], ["C", 0.6667, 0.6667, 0.227], ["C", 0.8333, 0.0, 0.227], ["C", 0.6667, 0.1667, 0.227], ["C", 0.8333, 0.5, 0.227], ["C", 0.0, 0.8333, 0.227], ["C", 0.0, 0.3333, 0.227], ["H", 0.1667, 0.6667, 0.2497], ["H", 0.3333, 0.0, 0.2497], ["H", 0.1667, 0.1667, 0.2497], ["H", 0.3333, 0.5, 0.2497], ["H", 0.5, 0.8333, 0.2497], ["H", 0.5, 0.3333, 0.2497], ["H", 0.6667, 0.6667, 0.2497], ["H", 0.8333, 0.0, 0.2497], ["H", 0.6667, 0.1667, 0.2497], ["H", 0.8333, 0.5, 0.2497], ["H", 0.0, 0.8333, 0.2497], ["H", 0.0, 0.3333, 0.2497], ["Y", 0.7761, 0.9423, 0.7043], ["O", 0.028, 0.5199, 0.9648], ["Y", 0.8421, 0.4406, 0.9379], ["O", 0.41, 0.6653, 0.9096], ["O", 0.9937, 0.4899, 0.615], ["O", 0.6249, 0.6257, 0.866], ["Ba", 0.3097, 0.928, 0.8614], ["O", 0.0018, 0.1156, 0.7211], ["O", 0.7925, 0.4234, 0.7356], ["O", 0.6209, 0.578, 0.685], ["O", 0.7612, 0.002, 0.9139], ["O", 0.3254, 0.6723, 0.6175], ["O", 0.6738, 0.8303, 0.965], ["O", 0.3704, 0.9375, 0.9138], ["O", 0.654, 0.3001, 0.9026], ["Y", 0.1978, 0.1061, 0.7117], ["Y", 0.9753, 0.7751, 0.7598], ["O", 0.1847, 0.7712, 0.7634], ["O", 0.7632, 0.0503, 0.782], ["O", 0.5161, 0.5205, 0.6174], ["Y", 0.8073, 0.559, 0.6991], ["O", 0.5134, 0.5086, 0.9651], ["O", 0.9472, 0.5781, 0.665], ["O", 0.9904, 0.0101, 0.9635], ["O", 0.3595, 0.0245, 0.7224], ["Y", 0.4813, 0.7236, 0.8659], ["O", 0.4539, 0.7594, 0.738], ["Ba", 0.8565, 0.802, 0.9283], ["O", 0.2702, 0.67, 0.8476], ["O", 0.6613, 0.3235, 0.68], ["Ba", 0.7323, 0.3603, 0.7919], ["O", 0.2347, 0.5772, 0.6961], ["Y", 0.3366, 0.0081, 0.7715], ["O", 0.7962, 0.2349, 0.8433], ["O", 0.832, 0.6336, 0.9641], ["O", 0.9972, 0.6319, 0.9086], ["Y", 0.9818, 0.1072, 0.767], ["Y", 0.6492, 0.6121, 0.8183], ["Y", 0.0575, 0.8509, 0.6496], ["O", 0.7288, 0.111, 0.7122], ["O", 0.5002, 0.0332, 0.6152], ["Y", 0.3549, 0.4664, 0.9363], ["O", 0.0221, 0.0003, 0.6149], ["O", 0.2575, 0.8142, 0.6675], ["O", 0.642, 0.8467, 0.616], ["O", 0.1514, 0.3313, 0.7745], ["O", 0.8261, 0.1948, 0.9664], ["O", 0.8105, 0.8492, 0.7467], ["Y", 0.5431, 0.8712, 0.9365], ["O", 0.3409, 0.347, 0.7201], ["O", 0.8412, 0.1717, 0.6173], ["Y", 0.3677, 0.3526, 0.7656], ["O", 0.1623, 0.3358, 0.9635], ["O", 0.3255, 0.1796, 0.9658], ["Y", 0.8137, 0.3393, 0.6451], ["O", 0.8747, 0.9061, 0.6666], ["Y", 0.7336, 0.1563, 0.8868], ["Y", 0.4596, 0.8658, 0.6438], ["O", 0.5098, 0.5706, 0.7782], ["Ba", 0.4464, 0.3024, 0.6492], ["Y", 0.2479, 0.7845, 0.7139], ["Ba", 0.017, 0.4922, 0.8669], ["Y", 0.9619, 0.1726, 0.939], ["Ba", 0.2712, 0.6249, 0.7932], ["O", 0.9985, 0.3304, 0.6658], ["Y", 0.6206, 0.8132, 0.7689], ["O", 0.3437, 0.6779, 0.9637], ["O", 0.1719, 0.8348, 0.6145], ["Y", 0.4404, 0.5979, 0.706], ["O", 0.5595, 0.9545, 0.8655], ["O", 0.8395, 0.6415, 0.7959], ["O", 0.4367, 0.9888, 0.8096], ["O", 0.5605, 0.3873, 0.8299], ["O", 0.1756, 0.3226, 0.617], ["O", 0.9391, 0.3202, 0.9081], ["Y", 0.0147, 0.1514, 0.6453], ["Y", 0.4579, 0.1602, 0.9365], ["Y", 0.6463, 0.025, 0.822], ["O", 0.384, 0.3196, 0.9062], ["Y", 0.1925, 0.7229, 0.9364], ["Y", 0.6039, 0.2099, 0.7199], ["Y", 0.6825, 0.7142, 0.6453], ["O", 0.4938, 0.2382, 0.7641], ["O", 0.845, 0.696, 0.6176], ["O", 0.5628, 0.7974, 0.6767], ["O", 0.6483, 0.3194, 0.9647], ["O", 0.1373, 0.0246, 0.766], ["O", 0.181, 0.0931, 0.667], ["Ba", 0.0023, 0.3584, 0.7185], ["O", 0.6587, 0.3397, 0.6155], ["O", 0.0215, 0.7685, 0.7144], ["Y", 0.1445, 0.5694, 0.6516], ["O", 0.5024, 0.0099, 0.9653], ["Y", 0.5547, 0.4015, 0.876], ["O", 0.5832, 0.7875, 0.8175], ["O", 0.1627, 0.8481, 0.9653]]}, "structure_after_r2scan": {"lattice_angstrom": [[9.228, 5.328, 0.0], [-9.228, 5.328, 0.0], [0.0, 0.0, 47.152]], "sites_fractional": [["Si", 0.999, 0.4964, 0.581], ["Si", 0.1665, 0.8311, 0.5802], ["Si", 0.0002, 0.9927, 0.5806], ["Si", 0.1675, 0.3324, 0.5834], ["Si", 0.33, 0.6644, 0.582], ["Si", 0.3314, 0.1652, 0.5722], ["Si", 0.5011, 0.504, 0.5834], ["Si", 0.6626, 0.8355, 0.582], ["Si", 0.5029, 0.0082, 0.5818], ["Si", 0.6696, 0.3346, 0.5811], ["Si", 0.8365, 0.6692, 0.5827], ["Si", 0.8357, 0.1648, 0.5823], ["C", 0.1657, 0.664, 0.5677], ["C", 0.334, 0.9998, 0.5669], ["C", 0.1646, 0.1658, 0.5676], ["C", 0.3335, 0.4991, 0.5692], ["C", 0.4963, 0.8353, 0.5687], ["C", 0.5, 0.3348, 0.5686], ["C", 0.6673, 0.6684, 0.5692], ["C", 0.8337, 0.9981, 0.5685], ["C", 0.6704, 0.1686, 0.568], ["C", 0.8337, 0.5016, 0.5682], ["C", 0.0006, 0.8303, 0.5669], ["C", 0.0016, 0.3308, 0.5682], ["Si", 0.166, 0.6655, 0.5279], ["Si", 0.3334, 0.999, 0.5267], ["Si", 0.1653, 0.1667, 0.527], ["Si", 0.3331, 0.5003, 0.5286], ["Si", 0.4993, 0.8337, 0.5284], ["Si", 0.5006, 0.3345, 0.5272], ["Si", 0.6668, 0.6673, 0.5287], ["Si", 0.8329, 0.9991, 0.5283], ["Si", 0.6683, 0.1669, 0.5281], ["Si", 0.8339, 0.5006, 0.5282], ["Si", 0.999, 0.8316, 0.5276], ["Si", 0.0005, 0.3329, 0.5283], ["C", 0.1667, 0.5, 0.5146], ["C", 0.3333, 0.8333, 0.5146], ["C", 0.1667, 1.0, 0.5146], ["C", 0.3333, 0.3333, 0.5146], ["C", 0.5, 0.6667, 0.5146], ["C", 0.5, 0.1667, 0.5146], ["C", 0.6667, 0.5, 0.5146], ["C", 0.8333, 0.8333, 0.5146], ["C", 0.6667, 1.0, 0.5146], ["C", 0.8333, 0.3333, 0.5146], ["C", 0.0, 0.6667, 0.5146], ["C", 0.0, 0.1667, 0.5146], ["Si", 0.1667, 0.5, 0.4744], ["Si", 0.3333, 0.8333, 0.4744], ["Si", 0.1667, 1.0, 0.4744], ["Si", 0.3333, 0.3333, 0.4744], ["Si", 0.5, 0.6667, 0.4744], ["Si", 0.5, 0.1667, 0.4744], ["Si", 0.6667, 0.5, 0.4744], ["Si", 0.8333, 0.8333, 0.4744], ["Si", 0.6667, 1.0, 0.4744], ["Si", 0.8333, 0.3333, 0.4744], ["Si", 0.0, 0.6667, 0.4744], ["Si", 0.0, 0.1667, 0.4744], ["C", 0.1667, 0.6667, 0.461], ["C", 0.3333, 0.0, 0.461], ["C", 0.1667, 0.1667, 0.461], ["C", 0.3333, 0.5, 0.461], ["C", 0.5, 0.8333, 0.461], ["C", 0.5, 0.3333, 0.461], ["C", 0.6667, 0.6667, 0.461], ["C", 0.8333, 0.0, 0.461], ["C", 0.6667, 0.1667, 0.461], ["C", 0.8333, 0.5, 0.461], ["C", 0.0, 0.8333, 0.461], ["C", 0.0, 0.3333, 0.461], ["Si", 0.1667, 0.6667, 0.421], ["Si", 0.3333, 0.0, 0.421], ["Si", 0.1667, 0.1667, 0.421], ["Si", 0.3333, 0.5, 0.421], ["Si", 0.5, 0.8333, 0.421], ["Si", 0.5, 0.3333, 0.421], ["Si", 0.6667, 0.6667, 0.421], ["Si", 0.8333, 0.0, 0.421], ["Si", 0.6667, 0.1667, 0.421], ["Si", 0.8333, 0.5, 0.421], ["Si", 0.0, 0.8333, 0.421], ["Si", 0.0, 0.3333, 0.421], ["C", 1.0, 0.5, 0.4078], ["C", 0.1667, 0.8333, 0.4078], ["C", 0.0, 0.0, 0.4078], ["C", 0.1667, 0.3333, 0.4078], ["C", 0.3333, 0.6667, 0.4078], ["C", 0.3333, 0.1667, 0.4078], ["C", 0.5, 0.5, 0.4078], ["C", 0.6667, 0.8333, 0.4078], ["C", 0.5, 1.0, 0.4078], ["C", 0.6667, 0.3333, 0.4078], ["C", 0.8333, 0.6667, 0.4078], ["C", 0.8333, 0.1667, 0.4078], ["Si", 1.0, 0.5, 0.3676], ["Si", 0.1667, 0.8333, 0.3676], ["Si", 0.0, 0.0, 0.3676], ["Si", 0.1667, 0.3333, 0.3676], ["Si", 0.3333, 0.6667, 0.3676], ["Si", 0.3333, 0.1667, 0.3676], ["Si", 0.5, 0.5, 0.3676], ["Si", 0.6667, 0.8333, 0.3676], ["Si", 0.5, 1.0, 0.3676], ["Si", 0.6667, 0.3333, 0.3676], ["Si", 0.8333, 0.6667, 0.3676], ["Si", 0.8333, 0.1667, 0.3676], ["C", 0.1667, 0.6667, 0.3542], ["C", 0.3333, 0.0, 0.3542], ["C", 0.1667, 0.1667, 0.3542], ["C", 0.3333, 0.5, 0.3542], ["C", 0.5, 0.8333, 0.3542], ["C", 0.5, 0.3333, 0.3542], ["C", 0.6667, 0.6667, 0.3542], ["C", 0.8333, 0.0, 0.3542], ["C", 0.6667, 0.1667, 0.3542], ["C", 0.8333, 0.5, 0.3542], ["C", 0.0, 0.8333, 0.3542], ["C", 0.0, 0.3333, 0.3542], ["H", 0.1667, 0.6667, 0.3315], ["H", 0.3333, 0.0, 0.3315], ["H", 0.1667, 0.1667, 0.3315], ["H", 0.3333, 0.5, 0.3315], ["H", 0.5, 0.8333, 0.3315], ["H", 0.5, 0.3333, 0.3315], ["H", 0.6667, 0.6667, 0.3315], ["H", 0.8333, 0.0, 0.3315], ["H", 0.6667, 0.1667, 0.3315], ["H", 0.8333, 0.5, 0.3315], ["H", 0.0, 0.8333, 0.3315], ["H", 0.0, 0.3333, 0.3315], ["Si", 0.0025, 0.5013, 0.001], ["Si", 0.1686, 0.8415, 0.0002], ["Si", 0.9964, 0.9946, 0.9991], ["Si", 0.162, 0.3295, 0.999], ["Si", 0.3318, 0.6672, 0.9993], ["Si", 0.3317, 0.1728, 1.0], ["Si", 0.507, 0.5046, 0.9997], ["Si", 0.668, 0.8321, 0.0005], ["Si", 0.501, 0.9994, 0.0005], ["Si", 0.6599, 0.3286, 0.9997], ["Si", 0.8371, 0.6609, 0.9996], ["Si", 0.8303, 0.1707, 0.001], ["C", 0.1678, 0.6708, 0.0131], ["C", 0.3363, 0.0058, 0.013], ["C", 0.1624, 0.1644, 0.0128], ["C", 0.3326, 0.499, 0.0115], ["C", 0.4992, 0.8315, 0.0132], ["C", 0.4995, 0.3358, 0.0136], ["C", 0.6718, 0.6679, 0.0134], ["C", 0.833, 0.0025, 0.0127], ["C", 0.6639, 0.1659, 0.0139], ["C", 0.8313, 0.4935, 0.0133], ["C", 0.999, 0.832, 0.0134], ["C", 0.0007, 0.3341, 0.0136], ["Si", 0.167, 0.6676, 0.0532], ["Si", 0.3339, 0.0013, 0.0532], ["Si", 0.1656, 0.166, 0.053], ["Si", 0.333, 0.4995, 0.0526], ["Si", 0.4996, 0.8328, 0.0533], ["Si", 0.5001, 0.3338, 0.0533], ["Si", 0.6678, 0.6667, 0.0532], ["Si", 0.8335, 0.0005, 0.0531], ["Si", 0.666, 0.1666, 0.0536], ["Si", 0.8325, 0.4983, 0.0533], ["Si", 0.9995, 0.8331, 0.0532], ["Si", 0.0003, 0.3333, 0.0535], ["C", 0.1667, 0.5, 0.0666], ["C", 0.3333, 0.8333, 0.0666], ["C", 0.1667, 1.0, 0.0666], ["C", 0.3333, 0.3333, 0.0666], ["C", 0.5, 0.6667, 0.0666], ["C", 0.5, 0.1667, 0.0666], ["C", 0.6667, 0.5, 0.0666], ["C", 0.8333, 0.8333, 0.0666], ["C", 0.6667, 1.0, 0.0666], ["C", 0.8333, 0.3333, 0.0666], ["C", 0.0, 0.6667, 0.0666], ["C", 0.0, 0.1667, 0.0666], ["Si", 0.1667, 0.5, 0.1068], ["Si", 0.3333, 0.8333, 0.1068], ["Si", 0.1667, 1.0, 0.1068], ["Si", 0.3333, 0.3333, 0.1068], ["Si", 0.5, 0.6667, 0.1068], ["Si", 0.5, 0.1667, 0.1068], ["Si", 0.6667, 0.5, 0.1068], ["Si", 0.8333, 0.8333, 0.1068], ["Si", 0.6667, 1.0, 0.1068], ["Si", 0.8333, 0.3333, 0.1068], ["Si", 0.0, 0.6667, 0.1068], ["Si", 0.0, 0.1667, 0.1068], ["C", 0.1667, 0.6667, 0.1202], ["C", 0.3333, 0.0, 0.1202], ["C", 0.1667, 0.1667, 0.1202], ["C", 0.3333, 0.5, 0.1202], ["C", 0.5, 0.8333, 0.1202], ["C", 0.5, 0.3333, 0.1202], ["C", 0.6667, 0.6667, 0.1202], ["C", 0.8333, 0.0, 0.1202], ["C", 0.6667, 0.1667, 0.1202], ["C", 0.8333, 0.5, 0.1202], ["C", 0.0, 0.8333, 0.1202], ["C", 0.0, 0.3333, 0.1202], ["Si", 0.1667, 0.6667, 0.1602], ["Si", 0.3333, 0.0, 0.1602], ["Si", 0.1667, 0.1667, 0.1602], ["Si", 0.3333, 0.5, 0.1602], ["Si", 0.5, 0.8333, 0.1602], ["Si", 0.5, 0.3333, 0.1602], ["Si", 0.6667, 0.6667, 0.1602], ["Si", 0.8333, 0.0, 0.1602], ["Si", 0.6667, 0.1667, 0.1602], ["Si", 0.8333, 0.5, 0.1602], ["Si", 0.0, 0.8333, 0.1602], ["Si", 0.0, 0.3333, 0.1602], ["C", 1.0, 0.5, 0.1734], ["C", 0.1667, 0.8333, 0.1734], ["C", 0.0, 0.0, 0.1734], ["C", 0.1667, 0.3333, 0.1734], ["C", 0.3333, 0.6667, 0.1734], ["C", 0.3333, 0.1667, 0.1734], ["C", 0.5, 0.5, 0.1734], ["C", 0.6667, 0.8333, 0.1734], ["C", 0.5, 1.0, 0.1734], ["C", 0.6667, 0.3333, 0.1734], ["C", 0.8333, 0.6667, 0.1734], ["C", 0.8333, 0.1667, 0.1734], ["Si", 1.0, 0.5, 0.2136], ["Si", 0.1667, 0.8333, 0.2136], ["Si", 0.0, 0.0, 0.2136], ["Si", 0.1667, 0.3333, 0.2136], ["Si", 0.3333, 0.6667, 0.2136], ["Si", 0.3333, 0.1667, 0.2136], ["Si", 0.5, 0.5, 0.2136], ["Si", 0.6667, 0.8333, 0.2136], ["Si", 0.5, 1.0, 0.2136], ["Si", 0.6667, 0.3333, 0.2136], ["Si", 0.8333, 0.6667, 0.2136], ["Si", 0.8333, 0.1667, 0.2136], ["C", 0.1667, 0.6667, 0.227], ["C", 0.3333, 0.0, 0.227], ["C", 0.1667, 0.1667, 0.227], ["C", 0.3333, 0.5, 0.227], ["C", 0.5, 0.8333, 0.227], ["C", 0.5, 0.3333, 0.227], ["C", 0.6667, 0.6667, 0.227], ["C", 0.8333, 0.0, 0.227], ["C", 0.6667, 0.1667, 0.227], ["C", 0.8333, 0.5, 0.227], ["C", 0.0, 0.8333, 0.227], ["C", 0.0, 0.3333, 0.227], ["H", 0.1667, 0.6667, 0.2497], ["H", 0.3333, 0.0, 0.2497], ["H", 0.1667, 0.1667, 0.2497], ["H", 0.3333, 0.5, 0.2497], ["H", 0.5, 0.8333, 0.2497], ["H", 0.5, 0.3333, 0.2497], ["H", 0.6667, 0.6667, 0.2497], ["H", 0.8333, 0.0, 0.2497], ["H", 0.6667, 0.1667, 0.2497], ["H", 0.8333, 0.5, 0.2497], ["H", 0.0, 0.8333, 0.2497], ["H", 0.0, 0.3333, 0.2497], ["Y", 0.7587, 0.8968, 0.7061], ["O", 0.0154, 0.5056, 0.966], ["Y", 0.8347, 0.3829, 0.9384], ["O", 0.4387, 0.62, 0.912], ["O", 0.9942, 0.4836, 0.6152], ["O", 0.6249, 0.5697, 0.8675], ["Ba", 0.3007, 0.868, 0.8619], ["O", 0.9986, 0.0733, 0.7224], ["O", 0.7921, 0.3894, 0.7359], ["O", 0.6356, 0.5695, 0.6858], ["O", 0.7492, 0.9632, 0.9144], ["O", 0.3225, 0.6591, 0.6171], ["O", 0.666, 0.8274, 0.966], ["O", 0.3501, 0.8895, 0.9139], ["O", 0.6352, 0.2384, 0.9044], ["Y", 0.1949, 0.0714, 0.71], ["Y", 0.9792, 0.7243, 0.7616], ["O", 0.1913, 0.7213, 0.7615], ["O", 0.7707, 0.994, 0.7845], ["O", 0.51, 0.5046, 0.6179], ["Y", 0.8065, 0.5289, 0.6996], ["O", 0.5221, 0.5143, 0.9651], ["O", 0.9465, 0.5521, 0.6657], ["O", 0.9839, 0.984, 0.9644], ["O", 0.3544, 0.9869, 0.7215], ["Y", 0.483, 0.6708, 0.8682], ["O", 0.5081, 0.7294, 0.7355], ["Ba", 0.7795, 0.7321, 0.9286], ["O", 0.2697, 0.6125, 0.8496], ["O", 0.6538, 0.2938, 0.6797], ["Ba", 0.7324, 0.3093, 0.7929], ["O", 0.231, 0.5454, 0.697], ["Y", 0.3374, 0.9588, 0.7704], ["O", 0.7825, 0.1826, 0.8425], ["O", 0.8493, 0.6411, 0.9657], ["O", 0.9744, 0.5783, 0.9082], ["Y", 0.9861, 0.0559, 0.7681], ["Y", 0.6525, 0.5586, 0.8208], ["Y", 0.0489, 0.8269, 0.6475], ["O", 0.7255, 0.0764, 0.7134], ["O", 0.4987, 0.0276, 0.616], ["Y", 0.3496, 0.4082, 0.9383], ["O", 0.0158, 0.9872, 0.6145], ["O", 0.2483, 0.7824, 0.666], ["O", 0.6434, 0.8375, 0.6164], ["O", 0.1577, 0.2819, 0.7751], ["O", 0.8297, 0.1919, 0.9659], ["O", 0.8285, 0.807, 0.7492], ["Y", 0.5155, 0.8318, 0.9373], ["O", 0.3449, 0.3093, 0.7196], ["O", 0.8396, 0.1614, 0.6172], ["Y", 0.3714, 0.3091, 0.7652], ["O", 0.1496, 0.3174, 0.9634], ["O", 0.3331, 0.194, 0.9653], ["Y", 0.813, 0.3247, 0.6446], ["O", 0.8673, 0.8869, 0.6674], ["Y", 0.7233, 0.1076, 0.8867], ["Y", 0.4555, 0.849, 0.6426], ["O", 0.512, 0.5187, 0.7814], ["Ba", 0.4393, 0.2654, 0.6449], ["Y", 0.2326, 0.7469, 0.7114], ["Ba", 0.005, 0.4484, 0.8672], ["Y", 0.9467, 0.1294, 0.9402], ["Ba", 0.2877, 0.591, 0.7958], ["O", 0.9917, 0.3057, 0.6667], ["Y", 0.6381, 0.7588, 0.7712], ["O", 0.3281, 0.6729, 0.964], ["O", 0.1804, 0.8389, 0.614], ["Y", 0.4411, 0.564, 0.7039], ["O", 0.5506, 0.9009, 0.8659], ["O", 0.8472, 0.5947, 0.7988], ["O", 0.4301, 0.9152, 0.8071], ["O", 0.5611, 0.3329, 0.831], ["O", 0.1676, 0.3156, 0.6179], ["O", 0.929, 0.2743, 0.907], ["Y", 0.003, 0.1283, 0.6452], ["Y", 0.4383, 0.1197, 0.938], ["Y", 0.6408, 0.9677, 0.8226], ["O", 0.3765, 0.2678, 0.9061], ["Y", 0.1557, 0.6988, 0.9395], ["Y", 0.6012, 0.1779, 0.7195], ["Y", 0.6774, 0.6953, 0.6446], ["O", 0.4952, 0.1909, 0.7644], ["O", 0.8472, 0.6858, 0.6175], ["O", 0.5487, 0.7649, 0.6747], ["O", 0.6424, 0.3096, 0.9646], ["O", 0.1365, 0.9685, 0.7706], ["O", 0.1767, 0.0674, 0.6661], ["Ba", 0.0006, 0.3187, 0.7195], ["O", 0.6641, 0.3366, 0.6153], ["O", 0.0187, 0.7305, 0.7155], ["Y", 0.145, 0.5391, 0.651], ["O", 0.5052, 0.9974, 0.9654], ["Y", 0.5489, 0.3448, 0.877], ["O", 0.589, 0.7348, 0.8202], ["O", 0.1783, 0.8615, 0.9658]]}, "definitions": "The barrier for holes is the channel's valence edge less the insulator's, and that for electrons is the insulator's conduction edge less the channel's. By our own rule, the glass's valence edge passes over one filled level for every 20 anions, which in oxides usually puts it 0.2 to 0.7 eV under the highest, and with nitrogen can put it further. Its conduction edge passes over up to as many empty levels that are spread over fewer than ten atoms.", "run_times": ["r²SCAN and HSE06 on the channel's crystal (8 atoms): 8 s on 16 vCPUs (Intel Xeon).", "melt, quench and vibrations of the glass with PET-MAD, 6 runs (96 atoms): 862 to 2,388 s each on 4 vCPUs (AMD EPYC, Intel Xeon).", "r²SCAN relaxation of the glass in the DFT code, 6 runs (96 atoms): 106 to 555 s each on 16 vCPUs (AMD EPYC).", "levels of the glass in the DFT code, once with HSE06 and twice with dielectric-dependent PBE0, 6 runs (96 atoms): 224 to 591 s each on 16 vCPUs (AMD EPYC, Intel Xeon).", "melt and quench of the insulator on the channel with PET-MAD, 10 runs (264 atoms): 1,088 to 1,526 s each on 16 vCPUs (AMD EPYC).", "r²SCAN relaxation of the stack in the DFT code, 10 runs (360 atoms): 219 to 447 s each on 16 vCPUs (AMD EPYC)."]}